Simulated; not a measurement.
{"formula": "Sr2TaN3", "space_group": "Cmc2_1", "property": "spin–orbit splittings at the band edges", "method": {"name": "r²SCAN with spin–orbit coupling", "program": "dft", "known_error": "In our tests on 11 semiconductors with no atom heavier than tellurium, r²SCAN's split-off energies were typically 5% under the measured ones (in Carrier and Wei, arXiv:cond-mat/0403409), while its gaps are usually too narrow, and its spin splittings have had only one test against measurement (Sakano et al., arXiv:1205.3005)."}, "notes": ["The bands, and so the gap, were made self-consistent with spin–orbit coupling, with no atom moved.", "Coordinates of k are in the reciprocal axes of the conventional cell.", "The remaining notes are on the crystal's structure and ground state.", "The gap in r²SCAN is typically 20 to 30% too narrow, by our tests."], "structure": {"cell": {"a": 11.783, "b": 6.869, "c": 5.579}, "sites": [["Sr", "8b", 0.1612, 0.1703, 0], ["Ta", "4a", 0, 0.345, 0.4732], ["N", "4a", 0, 0.3933, 0.1271], ["N", "8b", 0.1366, 0.198, 0.5318]], "relaxed_in": "r²SCAN", "starting_structure": "a guess, made by putting other elements into another crystal's structure, and relaxing or resizing it with learned potentials"}, "values": {"r²SCAN_gap_without_the_coupling_eV": 2.66, "r²SCAN_gap_with_the_coupling_eV": 2.66, "valence_top_at": "near k = (1, 0.03, 0)", "conduction_bottom_at": "Γ", "valence_spin_splitting_meV": 1, "valence_spin_splitting_coefficient_α_eV_Å": "under 0.05", "conduction_spin_splitting_meV": 0, "conduction_spin_splitting_coefficient_α_eV_Å": 0.06}, "ground_state": {"method": "r²SCAN", "program": "dft", "energy_above_hull_meV_per_atom": 0, "magnetic_order": "none"}, "notes_on_the_results": {"notes": ["Without the coupling, neither edge is a threefold level that lies clear of the other bands, so no split-off energy is given.", "Spins at the valence edge: the band's two branches lie 1.0 meV apart. The edge lies 0.025 Å⁻¹ from the zone-boundary point k = (1, 0, 0), where time reversal makes them meet, and under 1 meV higher than the band there. Near that point they have no splitting that is linear in k, or one with a coefficient under 0.05 eV Å. The fit gives about 0.020, which is too small to be resolved here.", "Spins at the conduction edge: the band's two branches lie within 1 meV of each other. Near Γ they part by 2αk, with a linear coefficient α of 0.06 eV Å along [1 0 0] and next to nothing across it. The spins keep mostly to one axis, along [0 1 0]. Their component along it makes up 99% of their squared length, with each direction of k weighted by its splitting squared. Rashba's pattern makes up 62% of the spins' squared length, with the same weights."]}, "run_times": {"this_property": ["r²SCAN+SOC single point with band energies (12 atoms, 48 k-points, with a search for the band edges over many further k-points): 35 s on 16 vCPUs (AMD EPYC)."]}}